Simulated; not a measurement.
{"formula": "RhSb2", "space_group": "P2_1/c", "property": "band gap under pressure", "method": {"name": "r²SCAN, from cells of slightly less and more volume with the shape and atoms relaxed, at 0 K", "program": "dft", "known_error": "In our tests of r²SCAN on nine mostly stiff crystals without moments, the gap's dE/d ln V was on average 1.0 eV from the measured one and its dE/dP 7 meV per GPa, though a soft crystal's error per GPa can be many times that."}, "notes": ["The remaining notes are on the crystal's structure and ground state.", "The ground state's two gaps alone don't show whether spin–orbit coupling has inverted the bands."], "caution": "Some of these results are doubtful; see the notes after them.", "structure": {"cell": {"a": 6.661, "b": 6.606, "c": 6.738, "beta": 116.21}, "sites": [["Rh", "4e", 0.2288, -0.0001, 0.2133], ["Sb", "4e", 0.1552, 0.1378, 0.8252], ["Sb", "4e", 0.349, 0.6357, 0.1274]], "relaxed_in": "r²SCAN", "starting_structure": "a measured one from the Crystallography Open Database"}, "values": {"gap_slope_with_pressure_meV_per_GPa": null, "gap_slope_with_log_volume_eV": null, "least_direct_gap_slope_with_log_volume_eV": null, "hydrostatic_bulk_modulus_GPa": 113}, "ground_state": {"method": "r²SCAN", "program": "dft", "energy_above_hull_meV_per_atom": 0, "band_gap_eV": 0.06, "band_gap_with_spin_orbit_eV": 0.07, "magnetic_order": "none"}, "notes_on_the_results": {"notes": ["With 1% less and more volume (steps of 0.01 in ln V), and the shape and atoms relaxed, the pressure changes by +1.16 and −1.10 GPa, which is a bulk modulus of 113 GPa. Each 1% of volume changes a by 0.32%, b by 0.29% and c by 0.30%, and the angles too.", "The r²SCAN gap falls under 0.05 eV, which counts as none, when stretched, so no slope is given. From the squeezed cell to the stretched one, the conduction bands begin 0.052, 0.051 and 0.049 eV above the top of the valence bands.", "Spin–orbit coupling may invert the bands, and these values, which leave it out, could then be far off.", "The remaining notes are on the crystal's structure and ground state.", "In r²SCAN, a gap as narrow as this crystal's is often half the real one, or less."]}, "run_times": {"this_property": ["r²SCAN relaxation in a fixed cell, 7 runs (12 atoms, 144 k-points): from 10 s (1 step) to 36 s (4 steps) on 16 vCPUs, summing to 2.4 min.", "r²SCAN single point with band energies, 3 runs (12 atoms, 96 k-points, bands at 156 k-points): 12 to 14 s each on 16 vCPUs (AMD EPYC), summing to 40 s.", "Together these used 50 vCPU-minutes."]}}